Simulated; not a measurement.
{"formula": "Ba2VN3", "space_group": "Cmce", "property": "point defect", "of": {"defect": "Si on V's site"}, "method": {"name": "HSE06 supercell at one k-point, with the atoms held where r²SCAN left them after a search in PBEsol, and corrected for its size", "program": "VASP 6.6.1, with our DFT code for the band gap and the permittivities, and pydefect 0.10.1 for the correction", "known_error": "Only two deep acceptors' levels were checked, which were 0.06 and 0.13 eV deeper than measured; it binds localised holes less deeply than our study in r²SCAN, by up to 2 eV in the widest gaps."}, "notes": ["Charges from +1 to −1 were calculated, in a supercell of 72 atoms whose images lie 10.6 Å apart. There, at one mean-value k-point, away from Γ, VASP relaxed nine defect structures with PBEsol, and then, with r²SCAN, the best at each charge that the defect held. A relaxation stops, often at its first step in the second functional, once it is predicted to gain under 4 meV more in the first or 8 meV in the second, and that gain is counted. One that runs out of steps may have up to 50 meV left. The size correction (after Kumagai and Oba) uses a static permittivity of 18 to 26 by axis.", "Each charge's spin was chosen at a k-point that splits degenerate levels, and in PBEsol unless another came close there, so a higher one may be the true one. Only the nearest neighbours are listed, so longer bonds may be left out.", "The remaining notes are on the crystal's structure and ground state.", "The gap in r²SCAN is typically 20 to 30% too narrow, by our tests."], "caution": "Some of these results are doubtful; see the notes after them.", "structure": {"cell": {"a": 5.885, "b": 11.576, "c": 12.998}, "sites": [["Ba", "8f", 0, 0.0558, 0.1456], ["Ba", "8f", 0, 0.1411, 0.5775], ["V", "8f", 0, 0.245, 0.3321], ["N", "8e", 0.25, 0.277, 0.25], ["N", "8f", 0, 0.0961, 0.3658], ["N", "8f", 0, 0.1665, 0.9426]], "relaxed_in": "r²SCAN", "starting_structure": "a calculated one from the Materials Project"}, "values": {"host_band_gap_eV": 2.4, "stable_charges": [1, 0, -1], "transition_levels": [{"charges": "+1/0", "above_valence_band_eV": 0.15, "below_conduction_band_eV": 2.25}, {"charges": "0/-1", "above_valence_band_eV": 0.57, "below_conduction_band_eV": 1.83}]}, "ground_state": {"method": "r²SCAN", "program": "our DFT code", "energy_above_hull_meV_per_atom": 0, "magnetic_order": "none"}, "notes_on_the_results": {"notes": ["VASP then ran HSE06 on four of the defect's structures and on the perfect cell, with the atoms held. Those are the states that were stable in r²SCAN or might become so, and the hybrid hasn't tested any other charge. The valence-band top is the perfect cell's highest level, moved by r²SCAN's step from its k-point to the true top, and the gap of 2.4 eV is HSE06's by our DFT code.", "As the Fermi level rises through the gap, the defect's charge goes from +1 to 0, then −1. (+1/0) lies 0.15 eV above the valence-band top and 2.25 eV below the conduction-band bottom. (0/−1) lies 0.57 eV above the valence-band top and 1.83 eV below the conduction-band bottom.", "Counting from the valence-band top, the study from r²SCAN's energies, in the same gap, has (+1/0) unsettled at 0.34 eV; (0/−1) at 0.67 eV. That study's energy at a charge of 0 isn't plain r²SCAN's, whose self-interaction tends to spread a carrier. The trapped hole's energy is taken from its orbital, as calculated in the same structure without that carrier. Not all of that study's levels are settled.", "At a charge of −1, it has 4 N at 1.74 to 1.81 Å, where V had 4 N at 1.76 to 1.86 Å. At a charge of 0, with one unpaired electron and 81% of the atoms' spin on two N, it has 4 N at 1.73 to 1.77 Å, where V had 4 N at 1.76 to 1.86 Å. At a charge of +1, with two unpaired electrons and 47% of the atoms' spin on two N, it has 4 N at 1.72 to 1.75 Å, where V had 4 N at 1.76 to 1.86 Å.", "At a charge of +1, HSE06 leaves a force of 0.7 eV/Å, net of any in the perfect cell, on an atom, so that state might gain up to some tenths of an eV by relaxing. With self-interaction taken out, the study in r²SCAN traps a hole 0.67 eV from the valence-band top, at a charge of 0. Methods can differ by half an eV or more on such a carrier, even on one structure.", "HSE06 often makes so wide a gap too narrow, by a few tenths of an eV or, in the widest, by over 2 eV, so levels may lie further from one edge or both than is given, and one just inside the true gap may be missed.", "The remaining notes are on the crystal's structure and ground state.", "Learned potentials relaxed some other structures of this formula and put them higher, and DFT didn't calculate them, so one may still be lower."]}, "run_times": {"this_property": ["Our DFT code, r²SCAN single point (24 atoms, 24 k-points): 13 s on 4 vCPUs (AMD EPYC).", "Our DFT code, HSE06 single point with band energies (24 atoms, 24 k-points, bands at 1 k-point): 3.1 min on 16 vCPUs (AMD EPYC).", "Our DFT code, r²SCAN single point with band energies (24 atoms, 75 k-points, bands at 4 k-points): 8 s on 16 vCPUs (AMD EPYC).", "Our DFT code, r²SCAN DFPT Γ-point phonons, permittivity and Born charges with their ground state (24 atoms, 48 k-points, further k-points of its own for the field's response): 1.9 min on 16 vCPUs (AMD EPYC).", "pydefect, finite-size charge corrections, 18 runs: 2 to 3 s each on 4 vCPUs, summing to 41 s.", "Its runs, timed or not, include those on the perfect crystal, and the semilocal search for the defect's structures."]}}